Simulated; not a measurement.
{"formula": "NaPO3NH3", "space_group": "P6_3", "property": "point defect", "of": {"defect": "O vacancy"}, "method": {"name": "DD-RSH-CAM supercell at one k-point, with the atoms held where r²SCAN left them after a search in PBEsol, and corrected for its size", "program": "VASP 6.6.1, with our DFT code for the band gap and the permittivities, and pydefect 0.10.1 for the correction", "known_error": "Seven anion vacancies' levels were 0.2 eV from measured ones on average."}, "notes": ["VASP then ran DD-RSH-CAM on four of the defect's structures and on the perfect cell, with the atoms held. Those are the states that were stable in r²SCAN or might become so, and the hybrid hasn't tested any other charge. The valence-band top is the perfect cell's highest level, moved by r²SCAN's step from its k-point to the true top, and the gap of 10.0 eV is DD-RSH-CAM's by our DFT code. DD-RSH-CAM's share of exact exchange falls from 100% at short range to 42% at long range, which is the inverse of the crystal's electronic permittivity, and is half way between at 0.3 Å.", "Only the nearest neighbours are listed, so longer bonds may be left out.", "In our tests on nine oxides of Zn, Cd or main-group metals, DD-RSH-CAM's gap was always wider than the measured one, by 0.7 eV on average. So this gap may be too wide, and levels may lie nearer one edge or both than is given.", "The remaining notes are on the crystal's structure and ground state.", "The gap in r²SCAN is typically 20 to 30% too narrow, by our tests."], "caution": "Some of these results are doubtful; see the notes after them.", "values": {"host_band_gap_eV": 9.99, "stable_charges": [2, 0], "further_charges_may_be_stable": true, "transition_levels": [{"charges": "+2/0", "above_valence_band_eV": 4.53, "below_conduction_band_eV": 5.46}]}, "structure": {"cell": {"a": 5.743, "c": 5.995}, "sites": [["Na", "2a", 0, 0, 0], ["P", "2b", "1/3", "2/3", 0.1901], ["O", "6c", 0.1495, 0.3739, 0.2485], ["N", "2b", "1/3", "2/3", 0.8923], ["H", "6c", 0.1549, 0.6473, 0.8314]], "relaxed_in": "r²SCAN", "starting_structure": "a calculated one from the Materials Project"}, "ground_state": {"method": "r²SCAN", "program": "our DFT code", "energy_above_hull_meV_per_atom": 0, "magnetic_order": "none"}, "notes_on_the_results": {"notes": ["Charges from +2 to 0 were calculated, in a supercell of 108 atoms whose images lie 9.9 Å apart. There, at one mean-value k-point, away from Γ, VASP relaxed about 15 defect structures with PBEsol, and then, with r²SCAN, the best at each charge that the defect held. A relaxation stops, often at its first step in the second functional, once it is predicted to gain under 4 meV more in the first or 8 meV in the second, and that gain is counted. One that runs out of steps may have up to 50 meV left. The size correction (after Kumagai and Oba) uses a static permittivity of 4.4 to 5.6 by axis.", "As the Fermi level rises through the gap, the defect's charge goes from +2 to 0. (+2/0) lies 4.53 eV above the valence-band top and 5.46 eV below the conduction-band bottom. It takes more than one electron at once (negative U), and there the charge +1 lies 0.17 eV higher. No negative state was found to be stable in the gap.", "Counting from the valence-band top, the study from r²SCAN's energies, in HSE06's gap of 7.1 eV, has (+2/+1) at 2.20 eV; (+1/0) at 2.32 eV. That puts (+2/+1) 4.87 eV and (+1/0) 4.74 eV below HSE06's conduction-band bottom.", "At a charge of +2, one O atom nearby moves 3.1 Å, into the empty site (so that the vacancy is then on that atom's site), and then has 1 P at 1.47 Å and 1 Na at 2.21 Å. At a charge of 0, one O atom nearby moves 2.5 Å, into the empty site (so that the vacancy is then on that atom's site), and then has 1 P at 1.55 Å, 1 H at 1.64 Å and 2 Na at 2.38 Å, while one other O atom moves 2.5 Å.", "At a charge of +1, DD-RSH-CAM leaves a force of 3.0 eV/Å, net of any in the perfect cell, on an atom of a localised state that misses being stable by 0.17 eV, so that state might gain up to some tenths of an eV by relaxing.", "Where this defect's charge is +2, an atom has left its site, or a carrier lies some way off, so the defect has no clear centre. The size correction's point charge is then put at whichever of several places, among the defect's parts, makes the correction largest. One point charge describes so extended a defect only roughly, so that energy and its levels are less sure.", "No run was made at a negative charge, since the search stops where PBEsol shows no level of the defect's own for more electrons, so such a state isn't ruled out.", "At +2 the search also started with the cation that has lost its O bonded to another anion nearby. Where that left a charge with several likely forms, r²SCAN relaxed each, and chose among them. At +2 the hybrid was also run on a form or spin that lay a little higher, and took the lower by its own energies. A lower form that none of the starts leads to isn't ruled out."]}, "run_times": {"this_property": ["Our DFT code, r²SCAN DFPT permittivity and Born charges with their ground state (18 atoms, 4×4×4 k-mesh, further k-points of its own for the field's response): 8 s on 16 vCPUs (AMD EPYC).", "Our DFT code, RPA@r²SCAN dielectric matrix at one q-point with its ground state (18 atoms, 2×2×2 k-mesh, 714 empty bands, 150 eV screening cutoff): 15 s on 16 vCPUs (AMD EPYC).", "Our DFT code, DD-RSH-CAM single point (18 atoms, 4×4×4 k-mesh): 46 s on 16 vCPUs (AMD EPYC).", "Our DFT code, r²SCAN single point (18 atoms, 4×4×4 k-mesh): 7 s on 4 vCPUs (AMD EPYC).", "Our DFT code, HSE06 single point (18 atoms, 4×4×4 k-mesh): 22 s on 16 vCPUs (AMD EPYC).", "Our DFT code, r²SCAN single point with band energies (18 atoms, 5×5×5 k-mesh, bands at 4 k-points): 12 s on 4 vCPUs (AMD EPYC).", "Our DFT code, r²SCAN DFPT Γ-point phonons, permittivity and Born charges with their ground state (18 atoms, 4×4×4 k-mesh, further k-points of its own for the field's response): 21 s on 16 vCPUs (AMD EPYC).", "pydefect, finite-size charge corrections, 18 runs: 2 to 6 s each on 4 vCPUs (AMD EPYC), summing to 63 s.", "Its runs, timed or not, include those on the perfect crystal, and the semilocal search for the defect's structures."]}}